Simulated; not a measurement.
{"formula": "Nb3MoSe8", "space_group": "Pm", "property": "orbital make-up of the electronic states", "method": {"name": "r²SCAN+rVV10, with Löwdin's projections of the states", "program": "our DFT code", "known_error": "In our tests on 61 crystals, our DFT code and VASP agreed within 0.05 eV on a centre and 1 point on a share nine times in ten, but another choice of orbitals often changes a share by 10 to 60% of itself, and typically moves a centre by 0.1 eV, or by 0.3 for an early metal's d and 0.7 for a metal's p."}, "notes": ["Our DFT code projects the states on free atoms' orbitals, made orthogonal by Löwdin's method, and our own script averages over energy, so counts and shares are approximate.", "A shell's centre is the mean energy of the middle 80% of its filled states, over all its element's atoms, and its marks are the means around their 10% and 90% points. Its count includes its share of the bonds, so a formally empty shell has one too.", "Energies are from the Fermi level, and states are counted down to −17 eV. A shell may have gaps between its marks, so its centre is a mean and needn't be a level. Weight in a distant band can pull a mark far out, and the centre too.", "Densities of states are of both spins, and are converged to about 5%, except beside narrow peaks and in dips. Those at the Fermi level are averaged over about 0.1 eV, so beside a steep edge they take in its tail.", "The rest of the states lies in shells that aren't named, such as most elements' outer s, or in no orbital, as between the atoms. Most metals' empty p shells aren't projected on, so their neighbours' counts and shares take in part of that weight.", "These states are calculated without spin–orbit coupling, which would split Se 4p.", "The remaining notes are on the crystal's structure and ground state.", "r²SCAN+rVV10 can give a metal moments that are too large, or that the real one lacks, and can choose the wrong order."], "caution": "Some of these results are doubtful; see the notes after them.", "structure": {"cell": {"a": 5.939, "b": 3.428, "c": 13.037, "beta": 98.75}, "sites": [["Nb", "1a", 0, 0, 0], ["Nb", "1a", 0.4928, 0, 0.4997], ["Nb", "1b", 0.5029, 0.5, -0.0001], ["Mo", "1b", 0.0108, 0.5, 0.4995], ["Se", "1a", 0.2908, 0, 0.87], ["Se", "1a", 0.3776, 0, 0.1296], ["Se", "1a", 0.7967, 0, 0.3744], ["Se", "1a", 0.8803, 0, 0.6245], ["Se", "1b", 0.2878, 0.5, 0.3688], ["Se", "1b", 0.3746, 0.5, 0.63], ["Se", "1b", 0.7903, 0.5, 0.8685], ["Se", "1b", 0.8775, 0.5, 0.1309]], "relaxed_in": "r²SCAN+rVV10", "starting_structure": "a calculated one from the Materials Project"}, "values": {"filled_shells": {"Nb 4d": {"electrons_per_atom": 4.1, "centre_eV": null, "lower_mark_eV": null, "upper_mark_eV": -0.5}, "Mo 4d": {"electrons_per_atom": 5.2, "centre_eV": -2.7, "lower_mark_eV": null, "upper_mark_eV": -0.6}, "Se 4p": {"electrons_per_atom": 4.3, "centre_eV": -3.02, "lower_mark_eV": -5.1, "upper_mark_eV": -1.2}}, "states_at_the_fermi_level_per_eV_per_atom": 0.14, "mean_states_per_eV_per_atom_in_ranges_from_the_fermi_level": {"−1.5 to 0 eV": 0.6, "−0.3 to 0 eV": 0.14, "0 to 0.3 eV": 0.49, "0 to 1.5 eV": 0.19}, "shares_at_the_fermi_level_percent": {"Nb 4d": 46, "Mo 4d": 30, "Se 4p": 20, "the rest": 4}, "states_at_the_fermi_level_per_eV_per_atom_of_its_element": {"Nb 4d": 0.25, "Mo 4d": 0.49, "Se 4p": 0.042}}, "ground_state": {"method": "r²SCAN+rVV10", "program": "our DFT code", "energy_above_hull_meV_per_atom": 12, "magnetic_order": "antiferromagnetic"}, "notes_on_the_results": {"notes": ["Part of Nb 4d lies far down, among the s bands, which pull its lower mark down to −8.2 eV, and can pull its centre too, which comes out at −2.81 eV, so neither is given as a value.", "Part of Mo 4d lies far down, among the s bands, which pull its lower mark down to −6.9 eV, so that isn't given as a value.", "Averaged over about 0.1 eV, the curve that gives the ranges' means has 0.242 at its own Fermi level, so the figures at the Fermi level depend much on how the states are smeared and sampled.", "Within 1.5 eV of the Fermi level the density of states, per eV and atom and averaged over about 0.1 eV, is highest (1.08) at the lower end of that range. Within 1.5 eV of the Fermi level it is lowest (0.005) at +1.10 eV.", "The remaining notes are on the crystal's structure and ground state.", "The ground state's bands, in r²SCAN+rVV10, touch or overlap only slightly, and that functional can close a real gap."]}, "run_times": {"this_property": ["Our DFT code, r²SCAN+rVV10 single point with density of states (24 atoms, 90 k-points, 570-point k-mesh for the density of states, spin-polarised): 6.8 min on 16 vCPUs (AMD EPYC)."]}}